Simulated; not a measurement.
{"series": "Ru(CO)3*, on the clean faces of conductors", "what_changes": "the face", "about": "These values are gathered from the members' own records, and the series may have further members that aren't given here. A pair of members is compared in the methods that have both. The methods disagree on it if two put it in opposite orders, each by more than any stated margin, and it's otherwise too close to tell if one is within that margin. Signs are counted likewise. A percentage is null where the mean size is within the margin. Agreement between methods doesn't show that they're right.", "quantities": [{"quantity": "the energy of Ru(solid) + 3 CH4(g) + 3 H2O(g) → Ru(CO)3* + 9 H2(g), in eV", "methods_and_checks": ["Plane-wave PAW DFT. rev-vdW-DF2 made the structures and vibrations, from starts that learned potentials proposed, and r²SCAN+rVV10, optB88-vdW and RPBE are single points on those structures. optB88-vdW is close kin to rev-vdW-DF2, so their agreement shows little, and RPBE has no dispersion, so it binds large fragments too weakly. A star marks what is adsorbed. Each fragment is alone in its cell on a clean face, where a film that grows is crowded and rough. Energies are electronic, with no zero-point energy unless they say so. Against 9 binding energies of H, O and small molecules on Ru, Rh and Ir, derived from measurements, the mean absolute error was 0.33 eV (29% of the mean size) in rev-vdW-DF2, 0.49 (43%) in r²SCAN+rVV10, 0.33 (29%) in optB88-vdW and 0.29 (25%) in RPBE. In rev-vdW-DF2, all of them were too strong. RPBE's error is mostly that of NH₃ and two alkanes, which it binds too weakly or not at all. In rev-vdW-DF2, 7 differences between them of over 0.2 eV (0.61 on average) were 25% off, and 100% had the right sign. So rev-vdW-DF2 missed our pass mark (0.2 eV and 25%, with differences under 50% off and 85% right in sign). Trends between faces are barely tested. No measured case had a halogen, a precursor or a large ligand, or was on Mo or a compound. In all 26 whole reactions that were checked against tabulated enthalpies (of metal halides, carbonyls and RuO₄), all four methods put the way from the gaseous precursor to the film too far uphill, by a mean 1.6 to 1.9 eV a molecule (47% to 57% of the mean size). Their spread doesn't show this error, and how it's shared among the steps is unknown."], "members": [{"member": "CsCl-type RuSi(110)", "rev-vdW-DF2": 4.31, "r²SCAN+rVV10": 4.94, "optB88-vdW": 4.04, "RPBE": 5.28}, {"member": "Ru(0001)", "note": "It has a ligand that touches its Ru only by another atom than the usual C, which is 2.60 Å away.", "rev-vdW-DF2": 3.63, "r²SCAN+rVV10": 4.07, "optB88-vdW": 3.43, "RPBE": 4.94}, {"member": "Ru(10-11)", "note": "It has a ligand that touches its Ru only by another atom than the usual C, which is 2.82 Å away.", "rev-vdW-DF2": 3.34, "r²SCAN+rVV10": 3.75, "optB88-vdW": 3.21, "RPBE": 4.81}, {"member": "Ru(10-15)", "rev-vdW-DF2": 2.78, "r²SCAN+rVV10": 3.14, "optB88-vdW": 2.56, "RPBE": 4.07}, {"member": "RuAl(100)", "rev-vdW-DF2": 3.38, "r²SCAN+rVV10": 4.14, "optB88-vdW": 3.05, "RPBE": 3.94}, {"member": "RuAl(110)", "rev-vdW-DF2": 3.35, "r²SCAN+rVV10": 3.64, "optB88-vdW": 3.27, "RPBE": 4.8}], "agreement": {"margin": 0.05, "all methods but RPBE": {"on_each_member's_sign": {"agree": 6, "disagree": 0}, "on_each_pair's_order": {"agree": 11, "disagree": 4}}, "all methods": {"on_each_member's_sign": {"agree": 6, "disagree": 0}, "on_each_pair's_order": {"agree": 10, "disagree": 5}}, "r²SCAN+rVV10 against rev-vdW-DF2": {"on_each_member's_sign": {"agree": 6, "disagree": 0}, "on_each_pair's_order": {"agree": 11, "disagree": 1, "too_close_to_tell": 3}, "mean_difference": 0.482, "mean_absolute_difference_as_percent_of_the_mean_size": 13.9, "mean_absolute_difference_in_changes_between_members_as_percent_of_their_mean_size": 37.3}, "optB88-vdW against rev-vdW-DF2": {"on_each_member's_sign": {"agree": 6, "disagree": 0}, "on_each_pair's_order": {"agree": 12, "disagree": 0, "too_close_to_tell": 3}, "mean_difference": -0.205, "mean_absolute_difference_as_percent_of_the_mean_size": 5.9, "mean_absolute_difference_in_changes_between_members_as_percent_of_their_mean_size": 19.8}, "RPBE against rev-vdW-DF2": {"on_each_member's_sign": {"agree": 6, "disagree": 0}, "on_each_pair's_order": {"agree": 11, "disagree": 1, "too_close_to_tell": 3}, "mean_difference": 1.18, "mean_absolute_difference_as_percent_of_the_mean_size": 33.9, "mean_absolute_difference_in_changes_between_members_as_percent_of_their_mean_size": 70.3}}}]}